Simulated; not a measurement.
{"formula": "InGeWO6", "space_group": "P4_2nm", "property": "infrared spectrum", "method": {"name": "r²SCAN+U (U = 3 eV on W), from the harmonic vibrations at Γ and the Born charges, with those charges from Berry phases, and with the electronic permittivity in HSE06", "program": "dft", "known_error": "In our tests of r²SCAN on 200 measured infrared and Raman lines of 41 crystals, half of the frequencies were within 1.6% and nine in ten within 7%, soft ones worst, but no intensity was compared with a measurement; none of those tests was on a magnet."}, "notes": ["By symmetry, the optical modes are 3B1 + 9B2, seen in Raman spectra alone; 8A1 + 14E, seen in both Raman and infrared spectra; and 3A2, seen in neither.", "Only a few kinds of bond are examined in naming a mode's motion, so it may also stretch others.", "The lines are at their harmonic, transverse frequencies. Stability away from Γ wasn't calculated. Intensities are areas, averaged over directions and for a mole of the formula as it's written. A relative one has the largest as 100, and is null where symmetry forbids the line. Brackets give the direction of the field that is absorbed. Only the main shares of the kinetic energy are given.", "The values leave out spin–orbit coupling.", "The remaining notes are on the crystal's structure and ground state.", "The gap in r²SCAN+U may be too narrow, but a U on Mo or W can also open a gap in a crystal that is really a metal.", "The magnetic orders were compared without spin–orbit coupling, which is strong on W, and can change which is lowest.", "r²SCAN+U can choose the wrong magnetic order, or give one to a crystal that really has none.", "A U can give moments to a compound with one d electron that really has none, as it does the metal SrVO₃, and VO₂, whose ions really pair."], "caution": "Some of these results are doubtful; see the notes after them.", "structure": {"cell": {"a": 4.609, "c": 9.372}, "sites": [["In", "2a", 0, 0, 0], ["Ge", "2a", 0, 0, 0.3343], ["W", "2a", 0, 0, 0.6657], ["O", "4c", 0.1799, 0.1799, 0.4962], ["O", "4c", 0.2047, 0.2047, 0.1841], ["O", "4c", 0.2117, 0.2117, 0.825]], "relaxed_in": "r²SCAN+U (U = 3 eV on W)", "starting_structure": "a calculated one from the Alexandria database"}, "values": {"infrared_active_lines": 22, "strongest_line_cm-1": 397, "its_intensity_km_per_mol": 2957, "total_intensity_km_per_mol": 9932, "highest_polar_longitudinal_frequency_cm-1": 810, "lines": [{"frequency_cm-1": 94, "symmetry": "E (⊥ c)", "relative_intensity": 2, "raman_active": true, "kinetic_energy": "W 54%, In 40%"}, {"frequency_cm-1": 118, "symmetry": "E (⊥ c)", "relative_intensity": 0, "raman_active": true, "kinetic_energy": "In 39%, Ge 34%, W 19%"}, {"frequency_cm-1": 131, "symmetry": "B2", "relative_intensity": null, "raman_active": true, "kinetic_energy": "W 44%, In 36%"}, {"frequency_cm-1": 144, "symmetry": "B1", "relative_intensity": null, "raman_active": true, "kinetic_energy": "O 100%"}, {"frequency_cm-1": 183, "symmetry": "E (⊥ c)", "relative_intensity": 24, "raman_active": true, "kinetic_energy": "In 53%, O 30%"}, {"frequency_cm-1": 213, "symmetry": "A2", "relative_intensity": null, "raman_active": false, "kinetic_energy": "O 100%"}, {"frequency_cm-1": 218, "symmetry": "B2", "relative_intensity": null, "raman_active": true, "kinetic_energy": "In 49%, W 40%"}, {"frequency_cm-1": 228, "symmetry": "E (⊥ c)", "relative_intensity": 56, "raman_active": true, "kinetic_energy": "O 49%, W 38%"}, {"frequency_cm-1": 236, "symmetry": "A1 (∥ c)", "relative_intensity": 0, "raman_active": true, "kinetic_energy": "In 70%, W 27%"}, {"frequency_cm-1": 249, "symmetry": "E (⊥ c)", "relative_intensity": 6, "raman_active": true, "kinetic_energy": "Ge 49%, O 38%"}, {"frequency_cm-1": 261, "symmetry": "A2", "relative_intensity": null, "raman_active": false, "kinetic_energy": "O 100%"}, {"frequency_cm-1": 274, "symmetry": "B2", "relative_intensity": null, "raman_active": true, "kinetic_energy": "Ge 70%, O 18%"}, {"frequency_cm-1": 285, "symmetry": "E (⊥ c)", "relative_intensity": 3, "raman_active": true, "kinetic_energy": "O 39%, Ge 27%, W 19%"}, {"frequency_cm-1": 299, "symmetry": "A1 (∥ c)", "relative_intensity": 0, "raman_active": true, "kinetic_energy": "Ge 69%, W 24%"}, {"frequency_cm-1": 318, "symmetry": "E (⊥ c)", "relative_intensity": 31, "raman_active": true, "kinetic_energy": "O 55%, Ge 43%"}, {"frequency_cm-1": 321, "symmetry": "E (⊥ c)", "relative_intensity": 0, "raman_active": true, "kinetic_energy": "O 74%, Ge 15%"}, {"frequency_cm-1": 336, "symmetry": "B1", "relative_intensity": null, "raman_active": true, "kinetic_energy": "O 100%"}, {"frequency_cm-1": 397, "symmetry": "A1 (∥ c)", "relative_intensity": 100, "raman_active": true, "kinetic_energy": "O 77%", "motion": "stretches Ge–O and W–O"}, {"frequency_cm-1": 424, "symmetry": "B1", "relative_intensity": null, "raman_active": true, "kinetic_energy": "O 100%"}, {"frequency_cm-1": 443, "symmetry": "A2", "relative_intensity": null, "raman_active": false, "kinetic_energy": "O 100%"}, {"frequency_cm-1": 452, "symmetry": "E (⊥ c)", "relative_intensity": 0, "raman_active": true, "kinetic_energy": "O 100%"}, {"frequency_cm-1": 487, "symmetry": "E (⊥ c)", "relative_intensity": 9, "raman_active": true, "kinetic_energy": "O 98%"}, {"frequency_cm-1": 503, "symmetry": "E (⊥ c)", "relative_intensity": 1, "raman_active": true, "kinetic_energy": "O 96%"}, {"frequency_cm-1": 512, "symmetry": "B2", "relative_intensity": null, "raman_active": true, "kinetic_energy": "O 94%"}, {"frequency_cm-1": 522, "symmetry": "E (⊥ c)", "relative_intensity": 37, "raman_active": true, "kinetic_energy": "O 97%", "motion": "stretches W–O and Ge–O"}, {"frequency_cm-1": 522, "symmetry": "A1 (∥ c)", "relative_intensity": 3, "raman_active": true, "kinetic_energy": "O 100%"}, {"frequency_cm-1": 553, "symmetry": "A1 (∥ c)", "relative_intensity": 0, "raman_active": true, "kinetic_energy": "O 99%"}, {"frequency_cm-1": 564, "symmetry": "B2", "relative_intensity": null, "raman_active": true, "kinetic_energy": "O 98%", "motion": "stretches Ge–O"}, {"frequency_cm-1": 610, "symmetry": "E (⊥ c)", "relative_intensity": 54, "raman_active": true, "kinetic_energy": "O 96%", "motion": "stretches Ge–O"}, {"frequency_cm-1": 615, "symmetry": "A1 (∥ c)", "relative_intensity": 0, "raman_active": true, "kinetic_energy": "O 99%", "motion": "stretches W–O"}, {"frequency_cm-1": 630, "symmetry": "B2", "relative_intensity": null, "raman_active": true, "kinetic_energy": "O 88%", "motion": "stretches W–O"}, {"frequency_cm-1": 649, "symmetry": "B2", "relative_intensity": null, "raman_active": true, "kinetic_energy": "O 90%", "motion": "stretches Ge–O"}, {"frequency_cm-1": 652, "symmetry": "E (⊥ c)", "relative_intensity": 5, "raman_active": true, "kinetic_energy": "O 96%", "motion": "stretches W–O"}, {"frequency_cm-1": 742, "symmetry": "B2", "relative_intensity": null, "raman_active": true, "kinetic_energy": "O 96%", "motion": "stretches W–O and Ge–O"}, {"frequency_cm-1": 752, "symmetry": "A1 (∥ c)", "relative_intensity": 3, "raman_active": true, "kinetic_energy": "O 100%", "motion": "stretches Ge–O and W–O"}, {"frequency_cm-1": 809, "symmetry": "A1 (∥ c)", "relative_intensity": 0, "raman_active": true, "kinetic_energy": "O 100%", "motion": "stretches W–O"}, {"frequency_cm-1": 833, "symmetry": "B2", "relative_intensity": null, "raman_active": true, "kinetic_energy": "O 100%", "motion": "stretches W–O"}]}, "ground_state": {"method": "r²SCAN+U", "program": "dft", "energy_above_hull_meV_per_atom": 35, "magnetic_order": "antiferromagnetic"}, "notes_on_the_results": {"notes": ["Those differ slightly, which adds to the error of any difference between the runs, and can by itself fail a check.", "The field's k-mesh was a little too coarse. So HSE06's response is corrected by half of the change that PBEsol+U shows from that mesh to a converged one, since HSE06's electronic permittivity changed by about that share in our tests. Uncorrected, the mean electronic permittivity is 4.79. In our tests HSE06's electronic permittivity was 5% below the measured one in MnO, and 7 to 25% below PBEsol+U's in four oxides.", "The Born charges, as means over directions and each element's atoms, are 3.59 for In, 4.69 for Ge, 6.37 for W and −2.44 for O. A line's dipole needn't follow from the mean Born charges, since their principal values run from 4.84 to 7.77 for W and from −4.76 to −1.37 for O."]}, "run_times": {"this_property": ["r²SCAN+U finite-difference Γ-point phonons with their ground state (18 atoms, 64 k-points, spin-polarised): 4.0 min on 16 vCPUs (AMD EPYC).", "r²SCAN+U single point with Berry-phase polarisation, 22 runs (18 atoms, 147 k-points, spin-polarised): 9 to 34 s each on 16 vCPUs, summing to 6.5 min.", "HSE06 single point (18 atoms, 32 k-points, spin-polarised): 1.9 min on 16 vCPUs (AMD EPYC).", "HSE06 DFPT permittivity and Born charges with their ground state (18 atoms, 32 k-points, spin-polarised): 8.7 min on 32 vCPUs (Intel Xeon).", "PBEsol+U single point, 5 runs (18 atoms, spin-polarised): from 9 s (32 k-points, light settings) to 34 s (192 k-points) on 4 vCPUs, summing to 94 s.", "PBEsol+U search for the lowest filling of the orbitals, 2 runs (18 atoms, 16 k-points, spin-polarised, light settings): 11 to 39 s each on 4 vCPUs.", "PBEsol+U single point with band energies, 3 runs (18 atoms, 192 k-points, spin-polarised): from 23 s to 44 s (both of those: bands at 53 k-points) on 16 vCPUs, summing to 91 s.", "PBEsol+U DFPT permittivity and Born charges with their ground state (18 atoms, 32 k-points, spin-polarised): 51 s on 16 vCPUs (AMD EPYC).", "PBEsol+U DFPT permittivity and Born charges with their ground state (18 atoms, 64 k-points, further k-points of its own for the field's response, spin-polarised): 38 s on 16 vCPUs (AMD EPYC).", "Together these used 8.9 vCPU-hours."]}}